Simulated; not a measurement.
{"formula": "NbPd5Al", "space_group": "P4/mmm", "property": "relaxed structure and formation energy", "method": {"name": "r²SCAN", "program": "dft", "known_error": "On alloys and other crystals with few anions or none in our tests, it missed measured formation enthalpies by 0.05 eV per atom and volumes by 1.5% on average. Its competing phases and elements may have used any of our builds. Put on one zero, their energies agreed within 0.13 meV per atom in nine of ten, but about one magnetic run in fifty ended in another state."}, "notes": ["A learned potential took the relaxation's first steps, and DFT finished it. No distortion of lower symmetry was looked for, except any that an order of spins or orbitals brings, so the crystal may be unstable against one.", "The hull is built from a list of measured and predicted phases of these elements, in the same method. Most of those were relaxed by a learned potential and then loosely by DFT, which in a few left the potential's cell as it was.", "In our tests the cohesive energies of 22 transition metals missed by 0.4 eV per atom on average, and a compound carries its elements' errors in proportion.", "The states at the Fermi level are averaged over about 0.1 eV.", "A label such as Pd1 counts that element's sites, in the structure's order.", "The formation energy is relative to bcc Nb, fcc Pd (ferromagnetic in r²SCAN, unlike the real metal; the moments lower that metal by about 10 meV per Pd atom) and fcc Al.", "Our list of phases has no other structure of this formula, so none was compared."], "caution": "Some of these results are doubtful; see the notes after them.", "structure": {"cell": {"a": 3.981, "c": 6.878}, "sites": [["Nb", "1a", 0, 0, 0], ["Pd", "1c", 0.5, 0.5, 0], ["Pd", "4i", 0, 0.5, 0.2801], ["Al", "1d", 0.5, 0.5, 0.5]], "relaxed_in": "r²SCAN", "before_relaxation": {"source": "a calculated one from the Alexandria database", "space_group": "P4/mmm", "cell": {"a": 4.021, "c": 6.929}, "sites": [["Nb", "1a", 0, 0, 0], ["Pd", "1c", 0.5, 0.5, 0], ["Pd", "4i", 0, 0.5, 0.2805], ["Al", "1d", 0.5, 0.5, 0.5]]}}, "values": {"formation_energy_eV_per_atom": -0.55, "energy_above_hull_meV_per_atom": 57, "cohesive_energy_eV_per_atom": 4.91, "band_gap_eV": 0.0, "states_at_fermi_level_per_eV_per_atom": 0.25, "unenhanced_sommerfeld_coefficient_mJ_per_K2_per_mol_of_atoms": 0.6, "density_g_per_cm3": 9.93, "volume_Å3_per_atom": 15.57, "magnetic_order": "ferromagnetic", "kind_of_order_is_decided_in_this_method": false, "net_moment_μB_per_formula_unit": 0.32, "dimensions_of_bonding": 3, "is_polar": false, "nearest_neighbours_Å": {"Pd–Al": 2.5, "Nb–Pd": 2.77, "Pd–Pd": 2.77}, "neighbours": {"Nb": "12 Pd (8 at 2.77 and 4 at 2.82 Å) [cuboctahedron]", "Pd1": "8 Pd at 2.77 Å and 4 Nb at 2.82 Å [cuboctahedron]", "Pd2": "2 Al at 2.50 Å (106° apart), 2 Nb at 2.77 Å and 7 Pd (2 at 2.77, 4 at 2.82 and 1 at 3.03 Å)", "Al": "8 Pd at 2.50 Å [cube]"}, "shortest_distances_of_other_pairs_Å": {"Nb–Nb": 3.98, "Al–Al": 3.98}, "lowest_mixture_of_other_formulas": [{"formula": "NbPd3", "space_group": "Pmmn", "share_of_atoms": 0.571, "formation_energy_eV_per_atom": -0.442, "structure_is_from": "the Materials Project"}, {"formula": "Pd2Al", "space_group": "Pnma", "share_of_atoms": 0.429, "formation_energy_eV_per_atom": -0.828, "structure_is_from": "the Materials Project"}], "energy_above_that_mixture_meV_per_atom": 57}, "notes_on_the_results": {"notes": ["The magnetic order is undecided, since the lowest states are too close to rank with confidence. DFT often gives a metal weak moments that the real one lacks, so this one's may not be real.", "Its electrons could fill whole bands, but these overlap the next by at least 1.31 eV."]}, "run_times": {"relaxation_and_ground_state": ["The learned potential PET-MAD, first guess at the structure, which DFT may not use (7 atoms): 8 s on 4 vCPUs (AMD EPYC).", "r²SCAN single point, 12 runs: from 9 s (7 atoms, 294 k-points, light settings) to 33 s (7 atoms, 784 k-points, spin-polarised) on 4 vCPUs (AMD EPYC), summing to 3.5 min.", "r²SCAN single point, 2 runs (14 atoms, spin-polarised): 13 s (392 k-points) and 22 s (192 k-points, light settings) on 16 vCPUs (AMD EPYC).", "r²SCAN relaxation, 3 runs (spin-polarised, 4 steps): from 7 s (7 atoms, 384 k-points) to 17 s (14 atoms, 392 k-points) on 16 vCPUs (AMD EPYC), summing to 39 s.", "r²SCAN single point with band energies (7 atoms, 784 k-points, bands at 205 k-points, spin-polarised): 12 s on 16 vCPUs (AMD EPYC).", "Together these used 37 vCPU-minutes."]}}